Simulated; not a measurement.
{"formula": "Ti3SiN", "space_group": "Cmcm", "property": "optical response and colour of a metal", "method": {"name": "r²SCAN", "program": "dft", "known_error": "In our tests on 21 metals, its reflectance near 633 nm missed the measured one by 4 percentage points in the median, but by 19 to 28 in copper, TiN and AuAl₂, and in an earlier test by 38 in VN."}, "notes": ["The spectrum is that of independent particles, without local fields or spin–orbit coupling. The free electrons' damping isn't calculated, but taken as 0.1 eV. The transitions between bands are smeared by 0.1 eV, and their lifetimes, which would smooth peaks and dips, are left out.", "A reflectance is a flat surface's at normal incidence, and the colour is that of its mirror reflection in daylight. They and ε are means over polarisations. The film is free-standing and has that mean ε, and the sunlight is AM1.5G. The sphere is far smaller than the wavelength, and a value for a range is a mean over photon energy.", "The lowest plasmon is taken as the first energy at which ε₁ rises through zero with an ε₂ under 2, or under 5 if that zero is sharp. The strongest peak of energy loss can lie far higher. Over 8 eV ε₁ often grazes zero, so the plasmon can be many eV wide, and another zero could have counted. Its energy hasn't been tested against measurement."], "values": {"unscreened_plasma_energy_of_free_electrons_eV": 3.41, "least_unscreened_plasma_energy_over_polarisations_eV": 2.18, "polarisation_of_plasmon_and_onset": "along a", "lowest_plasmon_eV": 16.94, "interband_onset_eV": null, "reflectance_percent": {"450 nm": 45, "550 nm": 48, "633 nm": 52, "650 nm": 53}, "permittivity_at_633_nm": {"ε1": -0.29, "ε2": 18}, "interband_ε2": {"0.5 eV": 56, "0.75 eV": 35, "1 eV": 31, "1.25 eV": 26, "1.5 eV": 24, "2 eV": 17, "3 eV": 14, "5 eV": 9.3}, "plasmonic_quality_−ε1/ε2_at_633_nm": 0.02, "colour_CIELAB": {"L*": 75, "a*": 3, "b*": 3, "C*": 4}, "sunlight_absorbed_by_an_opaque_piece_percent": 45, "daylight_through_a_10_nm_film_percent": 28, "width_of_hyperbolic_range_eV": 0.0, "absorption_of_a_small_sphere_in_water_um2_per_um3": {"400 to 700 nm": 16, "700 to 1350 nm": 5.4}, "mean_interband_ε2_from_800_to_2500_nm": 32}, "structure": {"cell": {"a": 3.123, "b": 10.369, "c": 8.037}, "sites": [["Ti", "4c", 0, 0.0503, 0.25], ["Ti", "8f", 0, 0.37, 0.0483], ["Si", "4c", 0, 0.7458, 0.25], ["N", "4a", 0, 0, 0]], "relaxed_in": "r²SCAN", "starting_structure": "a calculated one, made by putting other elements into a structure from the Materials Project or the Crystallography Open Database and relaxing it with the learned potential PET-OMat"}, "ground_state": {"method": "r²SCAN", "program": "dft", "energy_above_hull_meV_per_atom": 0, "magnetic_order": "none"}, "notes_on_the_results": {"notes": ["The free electrons' plasma energy is 3.41 eV (4.8 along a, 2.2 along b and 2.7 along c). The plasmon is given for light polarised along a, where the crystal conducts best. That polarisation's ε₁ first rises through zero at 1.99 eV, but with an ε₂ of 14 that is too damped to count as a plasmon. The lowest zero that is sharp, or has little loss, is the plasmon at 16.94 eV.", "For light polarised along a, the ε₂ of the transitions between bands is already over 1 at 0.3 eV, the lowest energy that is looked at, so no onset is given. A clear window, in which it stays under 1 just above the plasmon, is looked for only where the plasmon lies under 5 eV.", "At 633 nm, by axis, ε is −0.31 + 14i along a, 2.9 + 20i along b and −3.5 + 20i along c. Depending on the polarisation, it reflects 48% along a, 52% along b and 57% along c, a contrast of 9 points.", "The absorption of a small sphere of it in water has no strong, clear peak between 0.5 and 5 eV, but rises to 40 μm² per μm³ by 5 eV. The sphere's plasmon needs ε₁ near −3.5 and a small ε₂.", "From 0.66 eV to 2.36 eV, ε₁ is negative for one polarisation and positive for another, and that is the widest of several such stretches. But to count as hyperbolic it has to be larger in size than ε₂ in both, and no such range is 0.05 eV wide. Within that stretch it comes nearest at 0.86 eV, where ε is −24 + 33i along a, 9.8 + 37i along b and 6.4 + 33i along c."]}, "run_times": {"this_property": ["r²SCAN single point with independent-particle optics (10 atoms, 450 k-points, 72 empty bands): 26 min on 4 vCPUs (AMD EPYC)."]}}